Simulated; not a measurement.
{"material": "amorphous Ta₆₀Nb₄₀ oxide", "nominal_atomic_percent": {"Nb": 11.43, "O": 71.43, "Ta": 17.14}, "how_its_cells_were_made": "The learned potential PET-MAD-S 1.6 cooled 6 melts of about 98 atoms (starting temperature 4100 to 4300 K) at 89 to 95 K/ps, with its pressure corrected to DFT's, to 45% of their starting temperature, and then to 300 K in a few ps. VASP, in r²SCAN+rVV10 without spin, then relaxed each glass's atoms and volume at 0 K. Springs kept the hot anions from pairing. So fast a quench leaves more disorder than a real glass has, and the composition may really crystallise or unmix.", "cell": "Number 4 of 6. One cell's values scatter about the glass's.", "atoms_in_the_cell": {"Nb": 12, "O": 70, "Ta": 16}, "structure": {"method": "A learned potential's quench, last relaxed in r²SCAN+rVV10 by our DFT code.", "cubic_cell_side_angstrom": 11.246, "positions_angstrom": {"Nb": [[1.39, 0.55, 0.68], [7.06, 11.07, 4.84], [5.85, 3.27, 11.09], [5.55, 8.48, 2.27], [6.47, 0.53, 1.85], [1.72, 2.38, 3.21], [10.14, 4.61, 7.37], [3.21, 1.99, 6.56], [1.19, 6.11, 3.06], [5.69, 7.14, 8.27], [9.9, 10.64, 2.35], [6.58, 2.04, 8.08]], "O": [[8.18, 0.18, 1.45], [0.86, 10.43, 7.54], [5.34, 0.44, 9.0], [0.1, 1.93, 3.85], [4.6, 4.53, 0.41], [10.99, 7.2, 9.37], [7.27, 7.95, 1.57], [0.9, 5.91, 5.02], [1.87, 4.21, 3.38], [7.36, 6.67, 9.03], [9.27, 6.73, 0.17], [1.53, 2.37, 1.29], [9.76, 11.06, 8.57], [7.44, 0.4, 7.76], [8.24, 9.74, 6.07], [7.47, 4.31, 11.01], [2.34, 0.51, 2.61], [5.39, 3.1, 9.35], [2.36, 6.98, 7.55], [10.75, 0.57, 1.25], [10.74, 6.18, 2.44], [2.13, 10.0, 5.01], [3.98, 9.54, 2.84], [7.87, 3.39, 7.96], [3.99, 9.61, 9.43], [7.58, 1.92, 10.0], [6.72, 10.03, 3.23], [3.44, 0.11, 7.07], [1.69, 7.91, 3.18], [7.82, 1.53, 5.54], [1.45, 9.96, 1.22], [6.3, 4.72, 4.6], [4.7, 6.68, 9.71], [5.13, 2.21, 6.86], [9.08, 2.89, 3.29], [8.15, 5.4, 2.3], [2.28, 5.13, 10.03], [5.6, 10.19, 0.83], [6.45, 9.21, 8.34], [10.04, 3.28, 6.02], [0.68, 0.69, 10.07], [1.55, 1.86, 7.5], [4.55, 7.42, 1.1], [10.74, 8.58, 5.71], [9.49, 6.01, 6.37], [2.29, 5.89, 1.48], [10.63, 0.6, 6.01], [7.04, 7.25, 6.14], [0.09, 10.34, 3.62], [8.84, 7.65, 3.94], [4.5, 8.32, 7.07], [9.18, 8.22, 7.77], [6.9, 2.65, 1.62], [3.04, 0.51, 10.94], [2.92, 3.93, 6.63], [8.99, 0.1, 3.92], [0.64, 5.09, 7.64], [9.71, 3.24, 0.35], [5.68, 10.6, 5.94], [2.36, 7.6, 10.48], [3.63, 6.12, 5.0], [6.14, 1.11, 3.59], [10.31, 2.59, 8.7], [8.54, 9.08, 9.96], [5.37, 1.38, 0.36], [5.65, 7.44, 3.76], [9.81, 8.93, 1.71], [9.43, 5.07, 9.12], [2.9, 1.88, 4.76], [5.25, 5.71, 7.16]], "Ta": [[0.39, 10.17, 5.71], [8.3, 9.94, 8.18], [4.62, 10.94, 10.56], [1.5, 6.6, 9.19], [8.85, 7.8, 5.81], [4.71, 10.08, 7.62], [2.16, 9.8, 3.06], [9.06, 7.29, 9.65], [8.89, 3.25, 9.83], [8.46, 3.68, 1.74], [5.6, 6.15, 5.25], [3.48, 6.14, 0.07], [8.91, 7.18, 2.01], [9.57, 1.85, 4.89], [0.14, 0.83, 8.34], [2.31, 5.63, 6.2]]}}, "density": {"method": "The volume that VASP's r²SCAN+rVV10 gave after the learned potential's quench.", "known_error": "It was 4% from the measured density (root mean square) in 45 oxide glasses and dense films.", "g_per_cm3": 5.99}, "thermal_conductivity": {"method": "Calculated by the harmonic theory of Allen and Feldman, in r²SCAN+rVV10 without spin, by our plane-wave PAW DFT code. That relaxed the cell's atoms again at its volume, to 0.003 eV/Å, and found its force constants by perturbation theory, at 500 eV and Γ. They were interpolated to 4×4×4 wavevectors, with the long-ranged forces of the Born charges. A mode's diffusivity sums its couplings to the others by the heat flux, and we gave that sum's delta function a Gaussian's standard deviation of 1.1 meV, which is four spacings of the lower half of the modes. The modes have Bose–Einstein statistics, and the structure is frozen at every temperature. Anharmonicity, the long free paths of sound waves, any electrons' heat and a film's interfaces are left out.", "known_error": "It usually reads low, and it failed its check on films. For about 55 bulk oxide glasses at room temperature, it gave a median 0.8 of the measured value, and 0.65 to 1.1 for eight in ten. About a quarter of those were measured as diffusivities, which we multiplied by our own heat capacities. For 19 oxide and nitride films the median was 0.8 too, but that range was 0.5 to 1.6, and it predicted the changes between one laboratory's films no better than assuming none. In–Zn and In–Ga–Zn oxides read 0.45 to 0.75, and no oxide of Hf or Zr could be checked. Other temperatures are nearly unchecked, and the cold values can be much lower still, as Si₃N₄'s was at 100 K.", "at_300_k_w_per_m_k": 0.684, "along_x_y_and_z_at_300_k_w_per_m_k": [0.719, 0.614, 0.719], "by_temperature_w_per_m_k": {"100 K": 0.362, "150 K": 0.49, "200 K": 0.577, "250 K": 0.639, "300 K": 0.684, "400 K": 0.744, "500 K": 0.779, "600 K": 0.801}}, "dielectric_response": {"method": "Perturbation theory in r²SCAN+rVV10 by our DFT code, on a shifted 2×2×2 mesh, with the ions' part from the harmonic modes at Γ. One soft mode can dominate that part in a cell.", "known_error": "These weren't themselves checked against measurements. In 356 oxide cells both constants were a median 2% above those of a method in VASP, whose static constant erred by about 25% against measured oxides. That one was 1.6 to 1.8 times too high for five of nine films with much La or Zr, and only 0.4 to 0.6 of the four highest measured constants, those of Nb₂O₅, SrTa₂O₆, LaLuO₃ and a bismuth borate.", "electronic_dielectric_constant": 4.31, "static_dielectric_constant": 20.4, "mean_born_charges_e": {"Nb": 6.15, "O": -2.51, "Ta": 6.38}}, "run_times": ["r²SCAN+rVV10 relaxation, perturbation theory with a field and Allen–Feldman sums in our DFT code (98 atoms): 541 s on 16 vCPUs (AMD EPYC)."]}